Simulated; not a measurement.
{"formula": "Y2Hf2O5S2", "space_group": "I4/mmm", "property": "relaxed structure and formation energy", "method": {"name": "r²SCAN", "program": "dft", "known_error": "On oxides and halides in our tests, it missed measured formation enthalpies by 0.07 eV per atom and volumes by 1% on average. Its competing phases and elements may have used any of our builds. Put on one zero, their energies agreed within 0.13 meV per atom in nine of ten, but about one magnetic run in fifty ended in another state."}, "notes": ["The values with spin–orbit coupling rest on a further run, with no atom moved. All the others leave it out.", "The hull is built from a list of measured and predicted phases of these elements, in the same method. Most of those were relaxed by a learned potential and then loosely by DFT, which in a few left the potential's cell as it was.", "In our tests the cohesive energies of 22 transition metals missed by 0.4 eV per atom on average, and a compound carries its elements' errors in proportion.", "A label such as O1 counts that element's sites, in the structure's order.", "Our list of phases has no other structure of this formula, so none was compared.", "The gap in r²SCAN is typically 20 to 30% too narrow, by our tests."], "caution": "Some of these results are doubtful; see the notes after them.", "structure": {"cell": {"a": 3.91, "c": 23.669}, "sites": [["Y", "4e", 0, 0, 0.328], ["Hf", "4e", 0, 0, 0.0821], ["O", "2a", 0, 0, 0], ["O", "8g", 0, 0.5, 0.1071], ["S", "4e", 0, 0, 0.2073]], "relaxed_in": "r²SCAN", "before_relaxation": {"source": "a calculated one from the Alexandria database", "space_group": "I4/mmm", "cell": {"a": 3.932, "c": 23.728}, "sites": [["Y", "4e", 0, 0, 0.3278], ["Hf", "4e", 0, 0, 0.0822], ["O", "2a", 0, 0, 0], ["O", "8g", 0, 0.5, 0.1069], ["S", "4e", 0, 0, 0.2075]]}}, "values": {"formation_energy_eV_per_atom": -3.394, "energy_above_hull_meV_per_atom": 26, "cohesive_energy_eV_per_atom": 7.13, "band_gap_eV": 2.98, "gap_is_direct": true, "least_direct_gap_eV": 2.98, "density_g_per_cm3": 6.23, "volume_Å3_per_atom": 16.45, "magnetic_order": "none", "formation_energy_with_spin_orbit_eV_per_atom": -3.392, "band_gap_with_spin_orbit_eV": 2.94, "least_direct_gap_with_spin_orbit_eV": 2.94, "dimensions_of_bonding": 3, "is_polar": false, "nearest_neighbours_Å": {"Hf–O": 1.94, "Y–O": 2.49, "Y–S": 2.86}, "neighbours": {"Y": "4 O at 2.49 Å and 5 S (1 at 2.86 and 4 at 2.89 Å)", "Hf": "5 O (1 at 1.94 and 4 at 2.04 Å) and 1 S at 2.96 Å [HfO₅S octahedron, uneven bonds, angles 73 to 107°]", "O1": "2 Hf at 1.94 Å (180° apart)", "O2": "2 Hf at 2.04 Å (146° apart) and 2 Y at 2.49 Å", "S": "5 Y (1 at 2.86 and 4 at 2.89 Å) and 1 Hf at 2.96 Å"}, "shortest_distances_of_other_pairs_Å": {"Y–Hf": 3.49, "Hf–Hf": 3.88, "Y–Y": 3.91}, "lowest_mixture_of_other_formulas": [{"formula": "HfO2", "space_group": "P2_1/c", "share_of_atoms": 0.545, "formation_energy_eV_per_atom": -3.802, "structure_is_from": "the Materials Project"}, {"formula": "Y2S3", "space_group": "Ia-3", "share_of_atoms": 0.227, "formation_energy_eV_per_atom": -2.408, "structure_is_by_analogy": true}, {"formula": "Y2O2S", "space_group": "P-3m1", "share_of_atoms": 0.227, "formation_energy_eV_per_atom": -3.516, "structure_is_from": "the Materials Project"}], "energy_above_that_mixture_meV_per_atom": 26}, "notes_on_the_results": {"notes": ["A learned potential took the relaxation's first steps, and DFT finished it. Its relaxation looked for no distortion of lower symmetry, except any that an order of spins or orbitals brings. A separate calculation of its harmonic phonons, in the same method, gave an imaginary mode. That may mean that the crystal would distort at 0 K. These values are for the structure as given.", "Through its 4 O and 5 S, Y shares faces with 4 Y and 4 Hf, edges with 4 Y, and corners with 4 Y and 1 Hf. Through its 5 O and 1 S, Hf shares faces with 4 Y, and corners with 1 Y and 5 Hf (Hf–O–Hf 146 to 180°).", "The formation energy is relative to hcp Y (ferromagnetic in r²SCAN, unlike the real metal; the moments lower that metal by about 40 meV per Y atom), hcp Hf, O₂ molecules and orthorhombic S₈.", "The Y₂S₃ in the mixture lies 9 meV per atom below a measured form, which is in space group P2_1/m (COD 4030479).", "No moments survive from a start with parallel spins.", "The band gap is direct, at the zone-boundary point k = (0, 0, 1). The valence bands are as high at Γ, to within 0.01 eV. Here k is in the reciprocal axes of the conventional cell."]}, "run_times": {"relaxation_and_ground_state": ["The learned potential PET-MAD, first guess at the structure, which DFT may not use (11 atoms): 19 s on 4 vCPUs (AMD EPYC).", "r²SCAN single point, 3 runs (11 atoms): from 9 s (200 k-points) to 16 s (49 k-points, spin-polarised) on 4 vCPUs (AMD EPYC), summing to 34 s.", "r²SCAN relaxation (11 atoms, 49 k-points, 5 steps): 15 s on 4 vCPUs (AMD EPYC).", "r²SCAN single point with band energies, 2 runs (11 atoms, 49 k-points): 7 s (bands at 6 k-points) and 16 s (bands at 48 k-points) on 4 vCPUs (AMD EPYC).", "r²SCAN+SOC single point with band energies (11 atoms, 49 k-points, bands at 7 k-points): 18 s on 4 vCPUs (AMD EPYC).", "Together these used 7.3 vCPU-minutes."]}}